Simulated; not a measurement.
{"series": "Binding of C₃H₂O₄²⁻, to give Ni(II) with n × malonate, at a net charge of +2 − 2n", "what_changes": "the number of ligands, n", "about": "These values are gathered from the members' own records, and the series may have further members that aren't given here. A pair of members is compared in the methods that have both. The methods disagree on it if two put it in opposite orders, each by more than any stated margin, and it's otherwise too close to tell if one is within that margin. Signs are counted likewise. A percentage is null where the mean size is within the margin. Agreement between methods doesn't show that they're right.", "quantities": [{"quantity": "log₁₀ K of binding, with 12 outer waters", "methods_and_checks": ["Single points in def2-TZVPD and SMD water, with any CCSD(T) in a local approximation (DLPNO) and near its basis limit, on B3LYP-D4's structures and vibrations of the lowest forms that a learned potential proposed, at 25 °C. Any CCSD(T) has ωB97M-V's outer waters. All methods share their arrangements, which scatter by about 6 kJ/mol a solute, so small differences between members may be chance. Against 553 binding constants that were measured, or follow from measured constants, ωB97M-V's values with 12 outer waters were 2.5 powers of ten off on average (50% of their mean size), with a mean error of +1.8. The other methods' average misses were: PBE0-D3(BJ) 3.3, r²SCAN-D4 2.9, CCSD(T) 2.5 (on 131). Between like-charged cases that differ only in the ion or the ligand, the 2741 changes were off by 67% of their measured mean size, and 92% of the 1754 of a power of ten or more had the right sign. Within one oxidation state, the 2708 changes were off by 67% of their measured mean size, and 92% of the 1736 of a power of ten or more had the right sign. The check of ωB97M-V, whose marks were 2 powers of ten, 50% and 85%, was missed."], "members": [{"member": "n = 1", "note": "[Ni(H₂O)₆]²⁺ + C₃H₂O₄²⁻ ⇌ [Ni(C₃H₂O₄)(H₂O)₄] + 2 H₂O.", "ωB97M-V": 6.4, "PBE0-D3(BJ)": 7.7, "r²SCAN-D4": 7.4}, {"member": "n = 2", "note": "[Ni(C₃H₂O₄)(H₂O)₄] + C₃H₂O₄²⁻ ⇌ [Ni(C₃H₂O₄)₂(H₂O)₂]²⁻ + 2 H₂O.", "ωB97M-V": 2.8, "PBE0-D3(BJ)": 3.5, "r²SCAN-D4": 2.7}], "agreement": {"margin": 0.5, "all methods": {"on_each_member's_sign": {"agree": 2, "disagree": 0}, "on_each_pair's_order": {"agree": 1, "disagree": 0}}, "PBE0-D3(BJ) against ωB97M-V": {"on_each_member's_sign": {"agree": 2, "disagree": 0}, "on_each_pair's_order": {"agree": 1, "disagree": 0}, "mean_difference": 1.0, "mean_absolute_difference_as_percent_of_the_mean_size": 21.7, "mean_absolute_difference_in_changes_between_members_as_percent_of_their_mean_size": 16.7}, "r²SCAN-D4 against ωB97M-V": {"on_each_member's_sign": {"agree": 2, "disagree": 0}, "on_each_pair's_order": {"agree": 1, "disagree": 0}, "mean_difference": 0.45, "mean_absolute_difference_as_percent_of_the_mean_size": 12.0, "mean_absolute_difference_in_changes_between_members_as_percent_of_their_mean_size": 30.6}}}, {"quantity": "log₁₀ K of binding, with no outer waters", "methods_and_checks": ["Single points in def2-TZVPD and SMD water, with any CCSD(T) in a local approximation (DLPNO) and near its basis limit, on B3LYP-D4's structures and vibrations of the lowest forms that a learned potential proposed, at 25 °C. Each species' form was chosen by ωB97M-V, allowing for outer waters, and so needn't be its lowest without them, or in another method. Against 553 binding constants that were measured, or follow from measured constants, ωB97M-V's values with no outer waters were 9.3 powers of ten off on average (185% of their mean size), with a mean error of +9.3. The other methods' average misses were: PBE0-D3(BJ) 10.0, r²SCAN-D4 10.1, LC-ωPBE-D3(BJ) 10.4, CCSD(T) 9.1 (on 188). Between like-charged cases that differ only in the ion or the ligand, the 2741 changes were off by 121% of their measured mean size, and 93% of the 1754 of a power of ten or more had the right sign. Within one oxidation state, the 2708 changes were off by 120% of their measured mean size, and 93% of the 1736 of a power of ten or more had the right sign. The check of ωB97M-V, whose marks were 2 powers of ten, 50% and 85%, was missed."], "members": [{"member": "n = 1", "note": "[Ni(H₂O)₆]²⁺ + C₃H₂O₄²⁻ ⇌ [Ni(C₃H₂O₄)(H₂O)₄] + 2 H₂O.", "ωB97M-V": 14.6, "PBE0-D3(BJ)": 14.9, "r²SCAN-D4": 15.5, "LC-ωPBE-D3(BJ)": 15.3}, {"member": "n = 2", "note": "[Ni(C₃H₂O₄)(H₂O)₄] + C₃H₂O₄²⁻ ⇌ [Ni(C₃H₂O₄)₂(H₂O)₂]²⁻ + 2 H₂O.", "ωB97M-V": 9.8, "PBE0-D3(BJ)": 9.6, "r²SCAN-D4": 10.1, "LC-ωPBE-D3(BJ)": 10.1}], "agreement": {"margin": 0.5, "all methods": {"on_each_member's_sign": {"agree": 2, "disagree": 0}, "on_each_pair's_order": {"agree": 1, "disagree": 0}}, "PBE0-D3(BJ) against ωB97M-V": {"on_each_member's_sign": {"agree": 2, "disagree": 0}, "on_each_pair's_order": {"agree": 1, "disagree": 0}, "mean_difference": 0.05, "mean_absolute_difference_as_percent_of_the_mean_size": 2.0, "mean_absolute_difference_in_changes_between_members_as_percent_of_their_mean_size": 10.4}, "r²SCAN-D4 against ωB97M-V": {"on_each_member's_sign": {"agree": 2, "disagree": 0}, "on_each_pair's_order": {"agree": 1, "disagree": 0}, "mean_difference": 0.6, "mean_absolute_difference_as_percent_of_the_mean_size": 4.9, "mean_absolute_difference_in_changes_between_members_as_percent_of_their_mean_size": 12.5}, "LC-ωPBE-D3(BJ) against ωB97M-V": {"on_each_member's_sign": {"agree": 2, "disagree": 0}, "on_each_pair's_order": {"agree": 1, "disagree": 0}, "mean_difference": 0.5, "mean_absolute_difference_as_percent_of_the_mean_size": 4.1, "mean_absolute_difference_in_changes_between_members_as_percent_of_their_mean_size": 8.3}}}, {"quantity": "the product's shortest bond from the centre to that ligand, in Å", "methods_and_checks": ["B3LYP-D4 in C-PCM water, with no outer waters. Each species' form was chosen by ωB97M-V, allowing for outer waters, and so needn't be its lowest without them, or in another method."], "members": [{"member": "n = 1", "note": "In [Ni(C₃H₂O₄)(H₂O)₄].", "B3LYP-D4": 2.011}, {"member": "n = 2", "note": "In [Ni(C₃H₂O₄)₂(H₂O)₂]²⁻.", "B3LYP-D4": 2.04}]}]}